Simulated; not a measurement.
{"formula": "NiTa8Se8", "space_group": "Pnma", "property": "band gap", "method": {"name": "HSE06, without phonons or spin–orbit coupling", "program": "dft", "known_error": "In our tests HSE06 left no gap in two magnets that are measured to have one of about 1 eV or more."}, "notes": ["The calculation keeps the crystal's symmetry, so it could miss a gap that needs orbitals or charges to order, or atoms to pair.", "An atomic sphere holds only a third to three quarters of a 4d or 5d ion's spin."], "caution": "Some of these results are doubtful; see the notes after them.", "values": {"band_gap_eV": 0.0, "sizes_of_the_largest_moments_within_atomic_spheres_μB": {"Ni": 0.32, "Ta": 0.13}}, "structure": {"cell": {"a": 22.755, "b": 3.471, "c": 16.959}, "sites": [["Ni", "4c", 0.0565, 0.25, 0.2069], ["Ta", "4c", 0.0151, 0.25, 0.8362], ["Ta", "4c", 0.0449, 0.25, 0.0398], ["Ta", "4c", 0.1674, 0.25, 0.2877], ["Ta", "4c", 0.247, 0.25, 0.5462], ["Ta", "4c", 0.3136, 0.25, 0.9344], ["Ta", "4c", 0.3763, 0.25, 0.6552], ["Ta", "4c", 0.4401, 0.25, 0.8154], ["Ta", "4c", 0.4509, 0.25, 0.1985], ["Se", "4c", 0.0288, 0.25, 0.5894], ["Se", "4c", 0.1003, 0.25, 0.4212], ["Se", "4c", 0.1165, 0.25, 0.7662], ["Se", "4c", 0.1619, 0.25, 0.0468], ["Se", "4c", 0.2637, 0.25, 0.3901], ["Se", "4c", 0.2696, 0.25, 0.7084], ["Se", "4c", 0.3321, 0.25, 0.0859], ["Se", "4c", 0.4282, 0.25, 0.43]], "relaxed_in": "r²SCAN", "starting_structure": "a calculated one from the Materials Project"}, "ground_state": {"method": "r²SCAN", "program": "dft", "energy_above_hull_meV_per_atom": 0, "band_gap_eV": 0.0, "band_gap_with_spin_orbit_eV": 0.0, "magnetic_order": "ferromagnetic", "kind_of_order_is_decided_in_this_method": false}, "notes_on_the_results": {"notes": ["Neither spin has a gap at the Fermi level in HSE06.", "HSE06's run for the gap ends with other moments than the ground state's: the net moment per formula unit goes from 0.24 to 0.81 μB.", "The remaining notes are on the crystal's structure and ground state.", "The magnetic order is undecided, since the lowest states are too close to rank with confidence. DFT often gives a metal weak moments that the real one lacks, so this one's may not be real."]}, "run_times": {"this_property": ["HSE06 single point with band energies, 2 runs (68 atoms, 5 k-points, bands at 3 k-points, spin-polarised): 7.3 to 7.8 min each on 32 vCPUs (Intel Xeon).", "PBEsol+U single point, 5 runs (68 atoms, 5 k-points, spin-polarised): 2.1 to 4.7 min each on 4 vCPUs (Intel Xeon), summing to 16 min.", "PBEsol+U search for the lowest filling of the orbitals (68 atoms, 5 k-points, spin-polarised, light settings): 29 min on 16 vCPUs (AMD EPYC).", "Together these used 17 vCPU-hours."]}}